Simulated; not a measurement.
{"title": "Diffusion of C through Ta₅N₆, as an interstitial", "series": ["C in conducting nitrides, between the sites", "Light impurities in Ta₅N₆, between the sites"], "method": "Plane-wave PAW DFT in VASP 6.6.1, in a neutral periodic cell of the ideal crystal, of fixed size, with no spin–orbit coupling. The supercells have no spin, though PBEsol tested the guest's main structures for a moment. The learned potentials PET-MAD-S 1.6 and PET-OMat-S 1.0 proposed structures and shaped the optimiser's steps, and give none of the values. r²SCAN relaxed them with quicker settings: a coarse 2×2×1 k-mesh, a smearing of 0.2 eV, a cutoff of 400 eV, and softer PAW datasets, some with fewer semicore shells. Those also gave the guest's force constants, by central differences with the host held still. Its final energies are single points at 500 eV, with the recommended or harder datasets, on a 6×6×3 mesh in the coarse mesh's density (Harris's energy), extrapolated from a smearing of 0.1 eV to none. For those each structure was given any symmetry that it had within 0.1 Å, and stretched to those datasets' lattice, which was relaxed at 800 eV. r²SCAN+rVV10, PBEsol and RPBE gave single points at those structures on the coarse mesh, stretched to each one's own lattice (for r²SCAN+rVV10 only to first order, by the pressure), and take r²SCAN's correction for the mesh and its force constants. Each relaxed its own gases and elements.", "search": "Between them the potentials found 107 forms and tried 448 paths. r²SCAN's runs on those that could matter numbered 74 for single points, 1 for relaxations and 3 for searches for saddles. Each new saddle that converged was followed down to its ends. Twenty random cases were searched again, harder and from another seed but with the same potentials. They gave no path that was over 0.02 eV (1%) lower. The guest may push out a host atom that stays near, but the crystal has no other defect. In a real film, grain boundaries are often much faster than the lattice.", "definitions": "A migration barrier is the highest saddle of the lowest path found on which the guest can travel without end in those directions, over its lowest form. Directions are on the conventional cell's three axes. The diffusivity is a lone interstitial's, from harmonic transition-state theory for each hop found, summed over the crystal's network of them. It counts only the guest's own vibrations, and leaves out the host's, tunnelling, recrossing, expansion, melting and changes of phase. The theory fails where a barrier is under a few kT, and an error of 0.1 eV is 0.75 decades at 400 °C. The activation energy and D₀ are those of the tangent to ln D against 1/kT. The permeability is the interstitials' steady flux times a film's thickness, with 1 bar of each named gas on one side and no guest on the other. It assumes a dilute solution, surfaces in equilibrium with the gases, and that no compound of the guest forms, so under a reactive gas it's only a coefficient, to be scaled down to the guest's real activity. A relaxation volume is the defect's swelling of the crystal at a fixed shape: the rise in the cell's pressure times its volume, over the bulk modulus for an even scaling of the perfect crystal. A free crystal's can differ much where the crystal is anisotropic or its atoms shift under pressure, and a small one even in sign. The strain energy is roughly what the even swelling would release, and hasn't been taken off.", "known_errors": "The main method was set against measurements of B, C, N or O in compounds: 1 of its activation energies was off by 8% (0.17 eV too high). That had too few cases for a verdict. Any other quantity here is unchecked. In tests, a still finer mesh moved barriers by up to 0.04 eV (3%) in eight cases, harder datasets at 600 eV by up to 0.01 eV (1%) in six, and a self-consistent density by as much in five. The fine mesh's own correction can be 0.2 eV (about 10%), so the path that the coarse one chose may not be quite the lowest. The cell's size wasn't tested. Relaxation volumes come from the coarse mesh, and were up to 12% off for five interstitials, and probably about 20% for copper's vacancy, though one doubtful test gave 50%. A hop that seemed to lie well under the highest had only one single point, which can miss its top.", "doubts": ["Some of these results are doubtful; see the notes after them."], "host": {"name": "Ta₅N₆", "structure": "Nb₅N₆ type, with ordered metal vacancies", "space_group": "P6_3/mcm (193)", "r²SCAN lattice constants, Å": [5.192, 5.192, 10.434], "r²SCAN bulk modulus, under a uniform stretch with no relaxation, GPa": 341, "supercell": "176 sites, about 10 Å or more from their images", "formation energy, eV per atom": {"r²SCAN": -1.28, "r²SCAN+rVV10": -1.35, "PBEsol": -1.3, "RPBE": -0.93}, "r²SCAN mean Bader charges, e": {"Ta": 1.99, "N": -1.66}}, "traps": "In r²SCAN, the N vacancy binds this guest by 5.30 eV. With vacancies in equilibrium, r²SCAN has at most about 10^-21 of the guests as interstitials at 400 °C. So a measured diffusivity would be that much lower, unless the guest moves faster with vacancies, which wasn't calculated. Such traps lower the effective diffusivity, but not the steady permeation by interstitials.", "values": {"migration barrier within the (0 0 1) plane, eV": {"static": {"r²SCAN": 3.15, "r²SCAN+rVV10": 3.23, "PBEsol": 3.33, "RPBE": 3.0}, "with zero-point energies": {"r²SCAN": 3.11, "r²SCAN+rVV10": 3.19, "PBEsol": 3.29, "RPBE": 2.96}}, "migration barrier in all three dimensions, eV": {"static": {"r²SCAN": 3.59, "r²SCAN+rVV10": 3.65, "PBEsol": 3.7, "RPBE": 3.38}, "with zero-point energies": {"r²SCAN": 3.56, "r²SCAN+rVV10": 3.61, "PBEsol": 3.68, "RPBE": 3.35}}, "agreement": "r²SCAN, r²SCAN+rVV10, PBEsol and RPBE put the lowest static barrier from 3.00 to 3.33 eV, a spread of 10% of r²SCAN's value.", "diffusivity in the fastest direction": {"direction, in r²SCAN at 400 °C": "within the (0 0 1) plane", "log₁₀ D, with D in m²/s": {"100 °C": {"r²SCAN": -47.7, "r²SCAN+rVV10": -48.7, "PBEsol": -50.1, "RPBE": -45.7}, "400 °C": {"r²SCAN": -28.8, "r²SCAN+rVV10": -29.4, "PBEsol": -30.1, "RPBE": -27.7}, "800 °C": {"r²SCAN": -20.0, "r²SCAN+rVV10": -20.4, "PBEsol": -20.8, "RPBE": -19.3}}, "activation energy at 400 °C, eV": {"r²SCAN": 3.15, "r²SCAN+rVV10": 3.22, "PBEsol": 3.32, "RPBE": 3.0}, "log₁₀ D₀ at 400 °C, with D₀ in m²/s": {"r²SCAN": -5.2, "r²SCAN+rVV10": -5.2, "PBEsol": -5.2, "RPBE": -5.2}}, "diffusivity in the slowest direction": {"direction, in r²SCAN at 400 °C": "along [0 0 1]", "log₁₀ D, with D in m²/s": {"100 °C": {"r²SCAN": -54.1, "r²SCAN+rVV10": -54.9, "PBEsol": -56.0, "RPBE": -51.2}, "400 °C": {"r²SCAN": -32.6, "r²SCAN+rVV10": -33.0, "PBEsol": -33.7, "RPBE": -31.0}, "800 °C": {"r²SCAN": -22.6, "r²SCAN+rVV10": -22.9, "PBEsol": -23.4, "RPBE": -21.7}}, "activation energy at 400 °C, eV": {"r²SCAN": 3.57, "r²SCAN+rVV10": 3.62, "PBEsol": 3.69, "RPBE": 3.35}, "log₁₀ D₀ at 400 °C, with D₀ in m²/s": {"r²SCAN": -5.8, "r²SCAN+rVV10": -5.9, "PBEsol": -6.1, "RPBE": -6.0}}, "log₁₀ of the permeability in the fastest direction, in atoms m⁻¹ s⁻¹": {"under CH₄ and H₂": {"100 °C": {"r²SCAN": -78.3, "r²SCAN+rVV10": -77.7, "PBEsol": -81.9, "RPBE": -75.9}, "400 °C": {"r²SCAN": -30.7, "r²SCAN+rVV10": -30.4, "PBEsol": -32.7, "RPBE": -29.4}, "800 °C": {"r²SCAN": -8.4, "r²SCAN+rVV10": -8.2, "PBEsol": -9.7, "RPBE": -7.6}}}}, "the lowest form, in r²SCAN": {"form": "The guest is on a site of N, 0.23 Å from its centre. An atom of N (1.4 Å from the guest) lies off the sites, or shares one.", "guest's nearest atoms' distances, Å": {"N": [1.38]}, "guest's Bader charge, e": -0.88, "guest's Bader volume, Å³": 8.2, "quanta of the guest's vibrations, meV": [71, 83, 125], "relaxation volume, Å³": 7.1, "strain energy of the fixed cell, eV": 0.03, "atoms around the guest (x y z from it, Å)": "N 0.27 0.47 1.26; Ta 1.73 -0.01 -1.25; Ta -0.87 1.50 -1.25; Ta -0.92 -1.60 -1.14; Ta 0.84 -1.47 1.46; Ta -1.69 -0.01 1.46; N -0.05 -0.08 -2.54; N 2.55 -1.47 0.17; N -2.55 1.47 0.17; N 2.64 1.44 0.19; N -0.07 3.00 0.19; N 0.04 -3.05 0.20; N -2.66 -1.49 0.20; N -0.87 -1.50 2.78; N 1.84 -0.18 2.89; N -1.08 1.51 2.89"}, "the highest saddle for travel within the (0 0 1) plane, in r²SCAN": {"on a hop in which": "the guest moves 2.66 Å and an atom of N moves 1.2 Å", "form": "The guest lies 1.37 Å from the nearest site, which is one of N.", "guest's nearest atoms' distances, Å": {"N": [1.75, 1.96], "Ta": [1.93, 1.98, 2.26]}, "guest's Bader charge, e": -0.96, "guest's Bader volume, Å³": 8.4, "quanta of the guest's vibrations across the path, meV": [56, 139], "relaxation volume, Å³": 11.7, "strain energy of the fixed cell, eV": 0.07, "atoms around the guest (x y z from it, Å)": "N -0.12 1.73 -0.23; Ta -1.03 0.08 -1.63; N -0.23 -1.91 -0.39; Ta 1.11 0.22 1.63; Ta 1.48 -1.22 -1.19; Ta -1.68 -1.46 1.06; N -2.65 0.07 -0.23; Ta -1.77 1.63 1.15; N 2.70 0.10 -0.12; N 0.81 0.06 -2.75; N -0.04 -1.45 2.47; N -0.02 1.65 2.54; Ta 0.80 -2.94 1.18; Ta 0.92 3.08 1.16"}, "the highest saddle for travel in all three dimensions, in r²SCAN": {"on a hop in which": "the guest moves 1.73 Å", "form": "The guest lies 1.63 Å from the nearest site, which is one of N.", "guest's nearest atoms' distances, Å": {"N": [1.77, 2.25, 2.26], "Ta": [1.95, 1.95, 1.99, 2.1]}, "guest's Bader charge, e": -1.08, "guest's Bader volume, Å³": 7.3, "quanta of the guest's vibrations across the path, meV": [100, 117], "relaxation volume, Å³": 10.6, "strain energy of the fixed cell, eV": 0.06, "atoms around the guest (x y z from it, Å)": "N 0.83 -1.39 0.73; Ta 1.82 0.26 -0.63; Ta -1.13 -1.47 -0.62; Ta -0.13 0.25 1.97; Ta -1.05 1.73 -0.56; N -2.08 0.24 0.83; N 0.84 1.91 0.85; N 0.80 -1.29 -2.01; N 0.70 1.70 -1.96; N -1.84 0.15 -1.96; Ta -0.11 0.18 -3.21; Ta 1.56 -2.80 -0.66; Ta 2.46 -1.28 1.99; N 3.41 0.17 0.71"}, "path": {"about": "These hops can be repeated without end, with any steps between forms that differ by under 0.35 Å, which are taken to have no barrier and aren't listed. Energies here are r²SCAN's with the quicker settings, which can be 0.1 eV or more off, over form A, which is the lowest. A form with no energy wasn't fully relaxed in DFT, and its shape may be a learned potential's.", "forms": {"A": {"energy, eV": 0.0, "form": "The guest is on a site of N, 0.23 Å from its centre. An atom of N (1.4 Å from the guest) lies off the sites, or shares one.", "guest's nearest atoms' distances, Å": {"N": [1.38]}}, "B": {"energy, eV": null, "form": "The guest is on a site of N, 0.14 Å from its centre. An atom of N (1.4 Å from the guest) lies off the sites, or shares one.", "guest's nearest atoms' distances, Å": {"N": [1.36]}}, "C": {"energy, eV": null, "form": "The guest is on a site of N, 0.39 Å from its centre. An atom of N (1.3 Å from the guest) lies off the sites, or shares one.", "guest's nearest atoms' distances, Å": {"N": [1.33]}}, "D": {"energy, eV": null, "form": "The guest is on a site of N, 0.44 Å from its centre. Site with no atom of its own within 0.7 Å: N (0.4 Å from the guest). An atom of N (1.3 Å from the guest) lies off the sites, or shares one.", "guest's nearest atoms' distances, Å": {"N": [1.27]}}}, "hops": [{"from": "A", "to": "B", "top, eV": null, "note": "No saddle was shown to join these forms. The path is a learned potential's or a straight one, which DFT checked only by single points."}, {"from": "B", "to": "C", "top, eV": null, "note": "No saddle was shown to join these forms. The path is a learned potential's or a straight one, which DFT checked only by single points."}, {"from": "C", "to": "D", "top, eV": null, "note": "No saddle was shown to join these forms. The path is a learned potential's or a straight one, which DFT checked only by single points."}, {"from": "D", "to": "A", "in which": "the guest moves 2.66 Å and an atom of N moves 1.2 Å", "top, eV": 3.24}]}, "notes_on_the_results": {"doubts": ["In r²SCAN, vacancies of all its elements, in the crystal's own proportions, cost only 0.01 eV each. So the real crystal is probably full of them, and the ideal one may describe it poorly."]}, "run_times": ["a perfect crystal, relaxed in r²SCAN in VASP, 4 runs (1 to 22 atoms): 60 to 2,534 s each on 32 vCPUs (AMD EPYC).", "a perfect crystal, relaxed in PBEsol in VASP, 3 runs (1 to 22 atoms): 49 to 674 s each on 32 vCPUs (AMD EPYC, Intel Xeon).", "a perfect crystal, relaxed in RPBE in VASP, 3 runs (1 to 22 atoms): 35 to 767 s each on 32 vCPUs (AMD EPYC, Intel Xeon).", "a perfect crystal, relaxed in r²SCAN+rVV10 in VASP, 3 runs (1 to 22 atoms): 68 to 1,113 s each on 32 vCPUs (AMD EPYC).", "a reference gas, relaxed in r²SCAN in VASP, with its vibrations, 3 runs (2 to 5 atoms): 197 to 443 s each on 16 vCPUs (AMD EPYC).", "a reference gas, relaxed in PBEsol in VASP, with its vibrations, 3 runs (2 to 5 atoms): 131 to 223 s each on 16 vCPUs (AMD EPYC).", "a reference gas, relaxed in RPBE in VASP, with its vibrations, 3 runs (2 to 5 atoms): 90 to 269 s each on 16 vCPUs (AMD EPYC, Intel Xeon).", "a reference gas, relaxed in r²SCAN+rVV10 in VASP, with its vibrations, 3 runs (2 to 5 atoms): 550 to 2,214 s each on 16 vCPUs (AMD EPYC).", "single points in r²SCAN and r²SCAN+rVV10 in VASP, with Bader charges by critic2, and r²SCAN's levels on the fine mesh, 5 runs (176 to 177 atoms): 5,365 to 14,893 s each on 32 vCPUs (AMD EPYC, Intel Xeon).", "a PBEsol single point in VASP, on the coarse mesh, 5 runs (176 to 177 atoms): 1,024 to 1,214 s each on 16 vCPUs (AMD EPYC, Intel Xeon).", "a RPBE single point in VASP, on the coarse mesh, 5 runs (176 to 177 atoms): 991 to 1,561 s each on 16 vCPUs (AMD EPYC, Intel Xeon).", "a search for forms and paths with the learned potential PET-MAD-S 1.6, which only proposes structures (177 atoms): 7,742 s on 8 vCPUs (AMD EPYC).", "a search for forms and paths with the learned potential PET-OMat-S 1.0, which only proposes structures (177 atoms): 4,026 s on 8 vCPUs (AMD EPYC).", "the choice of the next runs, with any further paths from the learned potential PET-MAD-S 1.6, 7 runs: 4 to 9 s each on 4 vCPUs (AMD EPYC, Intel Xeon).", "a r²SCAN single point in VASP, to screen a proposed structure, 74 runs (177 atoms): 726 to 2,371 s each on 16 vCPUs (AMD EPYC, Intel Xeon).", "a r²SCAN relaxation in VASP, with the guest's force constants (177 atoms): 2,897 s on 32 vCPUs (Intel Xeon).", "a r²SCAN search for a saddle in VASP, with the guest's force constants and a descent to its ends, 3 runs (177 atoms): 6,306 to 15,846 s each on 32 vCPUs (AMD EPYC, Intel Xeon).", "PBEsol single points in VASP, with and without spin, 2 runs (177 atoms): 2,316 to 2,344 s each on 16 vCPUs (AMD EPYC, Intel Xeon)."]}